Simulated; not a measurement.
{"formula": "Pb9TiO11", "space_group": "P4", "property": "spin–orbit splittings at the band edges", "method": {"name": "r²SCAN with spin–orbit coupling", "program": "dft", "known_error": "In our tests on 11 semiconductors with no atom heavier than tellurium, r²SCAN's split-off energies were typically 5% under the measured ones (in Carrier and Wei, arXiv:cond-mat/0403409), while its gaps are usually too narrow, and its spin splittings have had only one test against measurement (Sakano et al., arXiv:1205.3005)."}, "notes": ["The bands, and so the gap, were made self-consistent with spin–orbit coupling, with no atom moved.", "Coordinates of k are in the reciprocal axes of the conventional cell.", "The remaining notes are on the crystal's structure and ground state.", "The gap in r²SCAN+rVV10 is typically 20 to 30% too narrow, by our tests.", "With spin–orbit coupling a gap in r²SCAN+rVV10 is usually too narrow, so it needn't be nearer the real one than the gap without."], "values": {"r²SCAN_gap_without_the_coupling_eV": 2.02, "r²SCAN_gap_with_the_coupling_eV": 1.9, "valence_top_at": "X", "conduction_bottom_at": "near k = (0.48, 0.48, 0)", "valence_spin_splitting_meV": 0, "valence_spin_splitting_coefficient_α_eV_Å": 0.06, "conduction_spin_splitting_meV": 13, "conduction_spin_splitting_coefficient_α_eV_Å": 0.31}, "structure": {"cell": {"a": 8.959, "c": 4.741}, "sites": [["Pb", "1a", 0, 0, 0], ["Pb", "4d", 0.1017, 0.3027, 0.5137], ["Pb", "4d", 0.1969, 0.6032, 0.0178], ["Ti", "1b", 0.5, 0.5, 0.7783], ["O", "1b", 0.5, 0.5, 0.1445], ["O", "2c", 0, 0.5, 0.7655], ["O", "4d", 0.1035, 0.8015, 0.756], ["O", "4d", 0.3024, 0.4041, 0.7497]], "relaxed_in": "r²SCAN+rVV10", "starting_structure": "a calculated one from the Alexandria database"}, "ground_state": {"method": "r²SCAN+rVV10", "program": "dft", "energy_above_hull_meV_per_atom": 64, "magnetic_order": "none"}, "notes_on_the_results": {"notes": ["Without the coupling, neither edge is a threefold level that lies clear of the other bands, so no split-off energy is given.", "Spins at the valence edge: the band's two branches lie within 1 meV of each other. Near X they part by 2αk, with a linear coefficient α of 0.06 eV Å roughly along [1 0 0] and next to nothing across it. The spins keep mostly to one axis, roughly along [0 1 0]. Their component along it makes up 99% of their squared length, with each direction of k weighted by its splitting squared. The points that are equivalent to it, or nearly, have other axes, and over them all the share is 50%. Rashba's pattern makes up 41% of the spins' squared length, with the same weights.", "Spins at the conduction edge: the band's two branches lie 13 meV apart. The edge lies 0.021 Å⁻¹ from M, where time reversal makes them meet, and 2.7 meV lower than the band there. Near M they part by 2αk, with a linear coefficient α of 0.31 eV Å across [0 0 1] and next to nothing along it. The spins keep mostly to one axis, along [0 0 1]. Their component along it makes up 95% of their squared length, with each direction of k weighted by its splitting squared. But the spin–orbit field that splits the branches keeps less to one axis than the spins do, since they follow it more fully along some axes than along others. The field's share, which is the largest α² over the sum of α² along α's three principal axes, is 49%, and counts as the overall share. Rashba's pattern makes up 5% of the spins' squared length, with the same weights."]}, "run_times": {"this_property": ["r²SCAN single point, 2 runs (21 atoms): 12 s (24 k-points) and 40 s (108 k-points) on 4 vCPUs.", "r²SCAN single point with band energies (21 atoms, 24 k-points, bands at 42 k-points): 14 s on 16 vCPUs (Intel Xeon).", "r²SCAN single point with band energies, 3 runs (21 atoms, 24 k-points): from 18 s (bands at 22 k-points) to 27 s (bands at 13 k-points) on 4 vCPUs (Intel Xeon), summing to 70 s.", "r²SCAN+SOC single point with band energies (21 atoms, 24 k-points, with a search for the band edges over many further k-points): 84 s on 16 vCPUs (AMD EPYC).", "Together these used 34 vCPU-minutes."]}}